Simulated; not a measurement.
{"title": "The residual resistivity of NiAl (CsCl type) with Ir on sites of Ni, 2.8 for each 100 of all its sites, which is 6% of its Ni sites", "composition, at.%": {"Ni": 47.2, "Al": 50.0, "Ir": 2.8}, "the perfect crystal": "NiAl (CsCl type), Pm-3m (221)", "series": ["The residual resistivity of NiAl (CsCl type) with Ir on sites of Ni", "The residual resistivity of NiAl (CsCl type) with defects, about 3 for each 100 of all the crystal's sites", "The residual resistivity of aluminides with Ir on sites of the other element, about 3 for each 100 of all the crystal's sites"], "method": "The Kubo–Greenwood formula, summed by our own script on the levels and velocities of plane-wave PAW DFT in VASP 6.6.1, in r²SCAN, PBEsol and LDA, all on structures that PBEsol relaxed at 400 eV on 2×2×2 k-points. Each method has one self-consistent run on each cell, on 8 other inequivalent k-points, at 400 eV, with a Gaussian smearing of 0.1 eV and the PBE PAW datasets Al, Ni and Ir. These cells have no spin, since PBEsol, begun with parallel moments, had kept none over 0.15 μB by the end of its relaxation, though its iterations can lose weak ones. A periodic cell conducts perfectly by itself, so each one's conductivity, as a mean over directions, was summed with an added scattering rate η of 0.1 to 0.5 eV (a Lorentzian's half width), and fitted to 1/(ρ + aη) + cη. The result is the cells' mean ρ, and the extrapolation is our own. The atoms are at rest, so it leaves out phonons, as well as grain boundaries, surfaces, spin–orbit coupling and localisation beyond the cell.", "structures found by": "Three supercells of different shapes each had 106 Ni and 106 Al sites. In each, 6 random Ni atoms were replaced by Ir. Each cell was shaken and relaxed on the learned potential PET-MAD, and PBEsol then relaxed its atoms and its cell. The disorder is frozen in, and wasn't annealed. We didn't calculate whether the crystal would hold so much, or would hold it in this form, so a real film may instead have other defects, clusters or a second phase.", "our tests": "We compared about 680 of our results with about 3 defects for each 100 sites, in PBEsol, with the dilute limit by another method and program, which they needn't match exactly. In hosts with ample carriers, about 530 defects with no spin gave a median of 0.99 times that limit, with four fifths between 0.78 and 1.22 times, and all between 0.3 and 2.5. Another 70 weak scatterers, whose limit is under 5 µΩ·cm, gave 0.8 to 2.3 times, and 34 that were run with spin 0.2 to 1.9. In semimetals and other hosts with few carriers, 46 gave 0.1 to 3.3 times. That leaves out the cases that we call unresolved and ten whose guests lay in another place, and no larger amount was compared. The functionals share these errors, so their spread is no bound on them.", "lab check": "This method narrowly passed its lab check on crystals. r²SCAN (or PBEsol, for three with moments) was off by a factor of 1.32 on average, where our limit for passing is 1.35, against the measured residual resistivities of 21 crystals with 2 to 26% of vacancies or solutes. It gave 0.6 to 1.3 times the measured value, but 3.5 times for one nitride whose perfect crystal is unstable. It put in the right order all ten pairs that differ only in amount, and whose measured values differ by over 20%. None had interstitials or exchanged atoms, and none was of NiAl, TiN, Ru, Mo, Rh or Ir.", "results": {"r²SCAN": {"the residual resistivity, in µΩ·cm": 11.5, "the same from each cell alone, µΩ·cm": [11.4, 11.7, 11.5], "the same from η of 0.2 to 0.6 eV, µΩ·cm": 12.7, "the same for the perfect crystal, which should give zero, µΩ·cm": 0.3, "states at the Fermi level, per eV and atom": 0.4, "the perfect crystal's states there": 0.38}, "PBEsol": {"the residual resistivity, in µΩ·cm": 10.7, "the same from each cell alone, µΩ·cm": [10.3, 10.8, 11.1], "the same from η of 0.2 to 0.6 eV, µΩ·cm": 11.9, "the same for the perfect crystal, which should give zero, µΩ·cm": 0.3, "states at the Fermi level, per eV and atom": 0.41, "the perfect crystal's states there": 0.39}, "LDA": {"the residual resistivity, in µΩ·cm": 10.4, "the same from each cell alone, µΩ·cm": [9.8, 10.2, 11.1], "the same from η of 0.2 to 0.6 eV, µΩ·cm": 11.5, "the same for the perfect crystal, which should give zero, µΩ·cm": 0.3, "states at the Fermi level, per eV and atom": 0.41, "the perfect crystal's states there": 0.39}}, "the methods' range, as % of their mean": 10, "the resistivity over the number of defects for each 100 of all the sites, µΩ·cm": {"r²SCAN": 4.1, "PBEsol": 3.8, "LDA": 3.7}, "each element's rough share of the states at the Fermi level within the atoms' spheres, in r²SCAN, %": {"Ni": 86, "Al": 8, "Ir": 6}, "the relaxed cells, in PBEsol": {"density, g/cm³": 6.53, "the perfect crystal's density, g/cm³": 6.1, "swelling over the perfect crystal with as many sites, % by volume (unsure by 0.5 points or more)": 1.5, "the largest principal strain of any cell against the perfect crystal, at equal volumes, % (unsure by up to 2 points)": 0.2, "rms move of the atoms from their sites, Å": 0.04, "shortest and typical distance from an atom of the first element to the nearest of the second, Å": {"Ir–Ir": [2.91, 4.52], "Ir–Ni": [2.81, 2.84], "Ir–Al": [2.5, 2.52], "Ni–Ni": [2.81, 2.84], "Ni–Al": [2.43, 2.47], "Al–Al": [2.78, 2.83]}}, "the first cell": {"vectors, Å": [[0.001, -11.495, 5.736], [2.871, -5.746, -11.467], [14.379, 2.874, 2.872]], "atoms, Å": [["Al", 4.28, -10.1, -7.19], ["Al", 4.3, -15.79, -4.3], ["Al", 4.27, -12.96, -4.25], ["Al", 4.31, -12.94, -1.41], ["Al", 4.25, -10.07, -4.23], ["Al", 4.31, -10.07, -1.42], ["Al", 4.29, -10.03, 1.4], ["Al", 4.29, -10.01, 4.32], ["Al", 4.3, -7.11, -7.17], ["Al", 4.27, -7.15, -4.25], ["Al", 4.32, -7.18, -1.43], ["Al", 4.33, -7.19, 1.42], ["Al", 4.35, -7.22, 4.26], ["Al", 4.3, -4.32, -7.16], ["Al", 4.31, -4.3, -4.28], ["Al", 4.31, -4.31, -1.43], ["Al", 4.32, -4.32, 1.43], ["Al", 7.24, -10.06, -7.23], ["Al", 4.28, -12.96, 1.42], ["Al", 4.29, -1.45, -1.4], ["Al", 4.28, -1.46, 1.4], ["Al", 7.17, -15.76, -4.34], ["Al", 7.23, -12.97, -4.25], ["Al", 7.2, -12.95, -1.41], ["Al", 7.25, -10.07, -4.23], ["Al", 7.2, -10.07, -1.43], ["Al", 7.23, -10.03, 1.4], ["Al", 7.24, -10.02, 4.33], ["Al", 7.19, -7.18, -7.17], ["Al", 7.23, -7.15, -4.26], ["Al", 7.2, -7.17, -1.44], ["Al", 7.2, -7.19, 1.42], ["Al", 7.2, -7.18, 4.29], ["Al", 10.07, -12.92, -4.29], ["Al", 7.17, -4.29, -7.13], ["Al", 7.2, -4.31, -4.29], ["Al", 7.21, -4.31, -1.44], ["Al", 7.2, -4.32, 1.43], ["Al", 7.19, -4.32, 4.29], ["Al", 7.23, -12.97, 1.41], ["Al", 7.24, -1.47, -1.41], ["Al", 7.24, -1.47, 1.39], ["Al", 10.1, -7.22, -7.14], ["Al", 7.24, -10.02, 7.14], ["Al", 10.08, -12.94, -1.42], ["Al", 10.06, -10.06, -4.29], ["Al", 10.07, -10.05, -1.43], ["Al", 10.06, -10.05, 1.44], ["Al", 10.07, -10.04, 4.3], ["Al", 10.07, -7.19, -4.3], ["Al", 10.08, -7.18, -1.43], ["Al", 10.07, -7.19, 1.43], ["Al", 10.07, -7.17, 4.3], ["Al", 12.94, -12.91, -4.3], ["Al", 10.12, -4.29, -7.14], ["Al", 10.09, -4.32, -4.3], ["Al", 10.08, -4.32, -1.43], ["Al", 10.07, -4.33, 1.43], ["Al", 10.06, -4.32, 4.3], ["Al", 10.07, -1.43, -4.29], ["Al", 10.07, -1.44, -1.43], ["Al", 10.06, -1.44, 1.44], ["Al", 12.93, -7.2, -7.17], ["Al", 10.06, 1.46, 1.44], ["Al", 12.94, -12.91, -1.42], ["Al", 12.94, -10.06, -4.29], ["Al", 12.94, -10.05, -1.43], ["Al", 12.93, -10.06, 1.45], ["Al", 12.93, -10.05, 4.32], ["Al", 12.95, -7.2, -4.29], ["Al", 12.94, -7.19, -1.42], ["Al", 12.94, -7.2, 1.45], ["Al", 12.94, -7.19, 4.3], ["Al", 12.93, -7.17, 7.16], ["Al", 12.94, -4.3, -7.16], ["Al", 12.92, -4.34, -4.32], ["Al", 12.91, -4.35, -1.39], ["Al", 12.93, -4.32, 1.43], ["Al", 12.93, -4.32, 4.29], ["Al", 15.8, -10.06, -4.3], ["Al", 12.9, -1.39, -4.31], ["Al", 12.9, -1.39, -1.38], ["Al", 12.92, -1.43, 1.44], ["Al", 12.89, -1.47, 4.25], ["Al", 12.92, 1.46, 1.45], ["Al", 15.76, -4.26, -7.2], ["Al", 15.8, -12.92, -1.42], ["Al", 15.81, -10.06, -1.42], ["Al", 15.8, -10.07, 1.45], ["Al", 1.43, -12.93, 1.45], ["Al", 15.78, -7.21, -4.26], ["Al", 15.81, -7.19, -1.42], ["Al", 1.42, -10.07, -1.42], ["Al", 1.43, -10.06, 1.43], ["Al", 1.43, -10.04, 4.29], ["Al", 15.8, -4.3, -4.29], ["Al", 15.84, -4.34, -1.39], ["Al", 1.42, -7.18, -1.43], ["Al", 1.42, -7.18, 1.42], ["Al", 4.27, -12.95, -7.21], ["Al", 15.83, -1.41, -4.32], ["Al", 1.45, -4.27, -4.25], ["Al", 1.42, -4.31, -1.42], ["Al", 1.46, -4.35, 1.39], ["Al", 1.43, -1.42, -1.43], ["Al", 4.34, -7.14, -10.07], ["Ni", 14.34, -2.87, 5.71], ["Ni", 17.24, -14.33, -2.88], ["Ni", 2.85, -14.37, -5.73], ["Ni", 2.86, -14.38, -2.85], ["Ni", 2.87, -11.53, -5.71], ["Ni", 2.84, -11.5, -2.83], ["Ni", 2.85, -11.51, 0.0], ["Ni", 2.89, -11.48, 2.87], ["Ni", 2.88, -8.63, -5.74], ["Ni", 2.85, -8.63, -2.83], ["Ni", 2.86, -8.62, -0.01], ["Ni", 2.86, -8.61, 2.83], ["Ni", 2.87, -5.75, -8.63], ["Ni", 2.83, -5.71, -5.7], ["Ni", 2.87, -5.74, -2.84], ["Ni", 2.88, -5.76, -0.01], ["Ni", 2.89, -5.78, 2.85], ["Ni", 2.87, -2.87, -5.73], ["Ni", 2.86, -2.87, -2.84], ["Ni", 2.87, -2.89, -0.01], ["Ni", 2.85, 0.04, -0.01], ["Ni", 5.73, -14.33, -5.74], ["Ni", 5.73, -14.37, -2.83], ["Ni", 5.75, -11.52, -2.84], ["Ni", 5.76, -11.5, 0.01], ["Ni", 5.71, -8.62, -8.61], ["Ni", 5.75, -8.62, -2.86], ["Ni", 5.76, -8.61, -0.03], ["Ni", 5.77, -8.65, 2.85], ["Ni", 5.78, -8.6, 5.73], ["Ni", 5.77, -5.71, -8.62], ["Ni", 5.73, -5.76, -5.7], ["Ni", 5.76, -5.72, -2.85], ["Ni", 5.76, -5.75, -0.01], ["Ni", 5.78, -5.76, 2.83], ["Ni", 5.74, -2.9, -5.72], ["Ni", 5.75, -2.86, -2.86], ["Ni", 5.76, -2.9, 0.0], ["Ni", 5.77, -2.85, 2.84], ["Ni", 5.77, 0.01, -0.01], ["Ni", 8.65, -14.39, -2.85], ["Ni", 8.62, -11.51, -5.73], ["Ni", 8.65, -11.52, -2.83], ["Ni", 8.65, -11.5, -0.01], ["Ni", 8.63, -11.49, 2.87], ["Ni", 8.62, -8.63, -5.72], ["Ni", 8.65, -8.61, -2.84], ["Ni", 8.64, -8.61, -0.01], ["Ni", 8.65, -8.6, 2.86], ["Ni", 8.65, -8.59, 5.74], ["Ni", 8.66, -5.74, -5.75], ["Ni", 8.65, -5.74, -2.87], ["Ni", 8.64, -5.75, 0.0], ["Ni", 8.63, -5.75, 2.86], ["Ni", 8.65, -2.88, -5.72], ["Ni", 8.67, -2.89, -2.87], ["Ni", 8.66, -2.9, -0.01], ["Ni", 8.65, -2.9, 2.86], ["Ni", 8.67, 0.0, 0.0], ["Ni", 11.53, -14.34, -2.86], ["Ni", 11.49, -11.49, -5.73], ["Ni", 11.5, -11.49, -2.86], ["Ni", 11.5, -11.48, 0.0], ["Ni", 11.48, -11.47, 2.88], ["Ni", 11.5, -8.64, -5.73], ["Ni", 11.5, -8.62, -2.86], ["Ni", 11.51, -8.62, 0.01], ["Ni", 11.5, -8.62, 2.88], ["Ni", 11.49, -8.6, 5.74], ["Ni", 11.5, -5.75, -8.61], ["Ni", 11.53, -5.77, -5.73], ["Ni", 11.5, -5.77, -2.86], ["Ni", 11.5, -5.77, 0.01], ["Ni", 11.5, -5.76, 2.87], ["Ni", 11.51, -5.74, 5.73], ["Ni", 11.51, -2.86, -5.73], ["Ni", 11.52, -2.87, -2.86], ["Ni", 11.49, -2.88, 0.02], ["Ni", 11.48, -2.89, 2.85], ["Ni", 11.48, 0.02, 0.02], ["Ni", 11.47, 0.01, 2.85], ["Ni", 14.36, -14.34, -2.86], ["Ni", 14.37, -11.49, -2.86], ["Ni", 14.37, -11.47, 0.0], ["Ni", 14.37, -11.5, 2.89], ["Ni", 14.36, -8.64, -5.74], ["Ni", 14.38, -8.63, -2.85], ["Ni", 14.37, -8.63, 0.01], ["Ni", 14.37, -8.64, 2.89], ["Ni", 14.37, -8.62, 5.75], ["Ni", 14.38, -5.77, -5.75], ["Ni", 14.37, -5.74, -2.84], ["Ni", 14.37, -5.77, 0.03], ["Ni", 14.37, -5.75, 2.87], ["Ni", 14.36, -5.75, 5.72], ["Ni", 14.34, -2.85, -5.71], ["Ni", 14.36, -2.87, 0.01], ["Ni", 14.36, -2.89, 2.84], ["Ni", 14.36, 0.03, 0.05], ["Ni", 14.37, 0.01, 2.88], ["Ir", 2.85, -8.62, -8.63], ["Ir", 5.76, -11.52, -5.72], ["Ir", 5.76, -11.49, 2.88], ["Ir", 5.75, -8.61, -5.71], ["Ir", 8.64, -5.74, -8.63], ["Ir", 14.36, -2.86, -2.84]]}, "run_times": ["relaxations with the learned potential PET-MAD, and not DFT, 4 runs (212 atoms): 22 to 32 s each on 4 vCPUs (AMD EPYC).", "PBEsol test for moments, in VASP, 4 runs (212 atoms): 1,453 to 1,815 s each on 32 vCPUs (AMD EPYC, Intel Xeon).", "PBEsol relaxation, in VASP, 4 runs (212 atoms): 535 to 2,479 s each on 32 vCPUs (AMD EPYC, Intel Xeon).", "r²SCAN single point with optical matrix elements, in VASP, 6 runs (212 atoms): 2,258 to 4,125 s each on 32 vCPUs (AMD EPYC, Intel Xeon).", "PBEsol single point with optical matrix elements, in VASP, 6 runs (212 atoms): 1,591 to 2,347 s each on 32 vCPUs (AMD EPYC, Intel Xeon).", "LDA single point with optical matrix elements, in VASP, 6 runs (212 atoms): 1,559 to 3,003 s each on 32 vCPUs (AMD EPYC, Intel Xeon)."]}